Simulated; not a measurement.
{"formula": "CdCON2H4Cl2", "space_group": "P-1", "property": "Bader charges", "method": {"name": "r²SCAN+rVV10, with Bader's analysis of the density", "program": "our DFT code", "known_error": "In our tests on over 100 crystals, our DFT code's and VASP's mean charges of an element differed by 0.01 e in the median, and by about 0.3 e at most, in perchlorates, where our DFT code's match a calculation with all the electrons."}, "notes": ["A Bader charge is not an oxidation state: in a salt it's usually smaller, and in an alloy it also counts how the atoms share the space.", "Our own script averages the atoms' charges, and gives any maximum of the density on a bond between two like atoms of a non-metal or metalloid to those atoms.", "The remaining notes are on the crystal's structure and ground state.", "The gap in r²SCAN+rVV10 is typically 20 to 30% too narrow, by our tests."], "structure": {"cell": {"a": 3.739, "b": 8.072, "c": 9.648, "alpha": 76.63, "beta": 85.81, "gamma": 83.45}, "sites": [["Cd", "2i", 0.2633, 0.3823, 0.1828], ["C", "2i", 0.3221, 0.9713, 0.3135], ["O", "2i", 0.2145, 0.1228, 0.3245], ["N", "2i", 0.2288, 0.8386, 0.4151], ["N", "2i", 0.4802, 0.0613, 0.8011], ["H", "2i", 0.0828, 0.8579, 0.5041], ["H", "2i", 0.3343, 0.7182, 0.4134], ["H", "2i", 0.3727, 0.182, 0.801], ["H", "2i", 0.3698, 0.964, 0.8697], ["Cl", "2i", 0.19, 0.695, 0.9894], ["Cl", "2i", 0.2933, 0.5015, 0.6816]], "relaxed_in": "r²SCAN+rVV10", "starting_structure": "a measured one from the Crystallography Open Database"}, "values": {"mean_charges_e": {"Cd": 1.26, "C": 2.04, "O": -1.28, "N": -1.3, "H": 0.47, "Cl": -0.65}, "mean_basin_volumes_Å3": {"Cd": 15.6, "C": 4.0, "O": 16.1, "N": 16.9, "H": 3.1, "Cl": 29.2}}, "ground_state": {"method": "r²SCAN+rVV10", "program": "our DFT code", "energy_above_hull_meV_per_atom": 11, "magnetic_order": "none"}, "run_times": {"this_property": ["Our DFT code, r²SCAN+rVV10 single point with Bader charges (22 atoms, 144 k-points): 17 s on 16 vCPUs (AMD EPYC)."]}}